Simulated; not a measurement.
{"formula": "BaLaPt2Zn2", "space_group": "P-3m1", "property": "surface energy and work function", "of": {"face": "(1 0 -1 1)", "terminations": ["Ba, with Zn at 0.21 Å beneath it as cut", "Zn, with Pt at 1.12 Å beneath it as cut"]}, "method": {"name": "r²SCAN on a slab", "program": "dft", "known_error": "In our r²SCAN tests, work functions were 0.2 eV too low on average and up to 0.7 (37 faces of 16 crystals), and five elements' mean surface energies within 21% of measurement; compounds' are untested."}, "notes": ["The surface stress is rough: in our test on one face of a metal, it went from 0.8 to 1.9 N/m with the mesh and the thickness.", "The slab's two sides differ, so its energy and stress are their means, and any pair of numbers is in the order of the terminations.", "The slab is bare and stoichiometric. A learned potential (PET-OMat) chose its cut and starting positions, from which r²SCAN relaxed it, with its middle held. A reconstruction may have been missed, and no other thickness was tried.", "The values leave out spin–orbit coupling."], "values": {"mean_surface_energy_J_per_m2": 0.94, "work_function_eV": [2.46, 3.52], "mean_tensile_surface_stress_averaged_over_directions_N_per_m": 0.7, "outer_atoms_move_out_from_slab_middle_A": [{"Ba": -0.19}, {"Zn": -0.03}]}, "structure": {"cell": {"a": 4.461, "c": 8.465}, "sites": [["Ba", "1a", 0, 0, 0], ["La", "1b", 0, 0, 0.5], ["Pt", "2d", "1/3", "2/3", 0.2879], ["Zn", "2d", "1/3", "2/3", 0.7275]], "relaxed_in": "r²SCAN", "starting_structure": "a calculated one from the Alexandria database", "slab": {"atoms": 24, "thickness_A": 14.1, "surface_cell": {"a": 4.46, "b": 9.57, "gamma": 76.5}}}, "ground_state": {"method": "r²SCAN", "program": "dft", "energy_above_hull_meV_per_atom": 2, "magnetic_order": "none"}, "notes_on_the_results": {"notes": ["The cut breaks 9.6 La–Zn (3.22 Å), 7.2 Ba–Pt (3.55 Å), 7.2 Ba–Zn (3.46 Å), 4.8 La–Pt (3.14 Å) and 4.8 Pt–Zn (2.58 Å) bonds per nm², for the two new faces together.", "Another cut of this face gives 0.92 J/m²."]}, "run_times": {"this_property": ["The learned potential PET-OMat, first guess at the structure, which DFT may not use (6 atoms): 8 s on 4 vCPUs (Intel Xeon).", "The learned potential PET-OMat, screening and relaxations of candidate slabs, 3 runs (at most 112 atoms): from 32 s (1 face) to 2.5 min (12 faces) on 16 vCPUs, summing to 4.0 min.", "r²SCAN relaxation in a fixed cell, 6 runs (cell with vacuum): from 26 s (12 atoms, 81 k-points, 5 steps) to 2.1 min (48 atoms, 18 k-points, 6 steps) on 16 vCPUs, summing to 7.3 min.", "r²SCAN single point, 4 runs: from 25 s (6 atoms, 1,352 k-points) to 2.0 min (6 atoms, 1,547 k-points) on 4 vCPUs (Intel Xeon), summing to 5.3 min.", "r²SCAN single point, 7 runs: from 33 s (12 atoms, 728 k-points) to 2.8 min (24 atoms, 78 k-points, cell with vacuum) on 16 vCPUs (Intel Xeon), summing to 8.4 min.", "Together these used 5.6 vCPU-hours.", "These runs were for 6 cuts of its faces together."]}}